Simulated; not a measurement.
{"material": "amorphous Ti₀.₉Tb₀.₁O₁.₉₅ on 4H-SiC", "family": "amorphous insulators on GaN and silicon carbide", "design": {"channel": "4H-SiC", "host": "Ti", "guest": "Tb", "share": 0.1, "nitrogen": 0}, "what": "one cell of amorphous Ti₀.₉Tb₀.₁O₁.₉₅", "formula": "Tb4Ti32O70", "method": "Quenched from the melt with the learned potential PET-MAD, which also gave the vibrations, and relaxed with its cell in r²SCAN (our DFT code). The gap with vibrations is from one snapshot, so its difference from the gap at rest is noisy. A gap is at Γ. It passes over one filled level for every 20 anions, and up to as many empty ones that are spread over fewer than ten atoms. Our DFT code is version 0.2.0, and VASP is version 6.6.1, in our patched build r10. PET-MAD gives forces in two ways, as the gradient of its energy and by a quicker direct prediction, which needn't agree with it. This cell was quenched with the gradient, and the glasses in the method's own check against measurements with the direct forces. The optical permittivity is from r²SCAN in VASP.", "check_against_measurements": {"summary": "Barriers for holes were compared with 18 photoemission values from three groups, mostly of simple oxides on GaN. A change of insulator within one group's values was 0.63 eV off, against 1.03 eV for predicting no change, but among the metal oxides alone it was hardly better than predicting no change. Barriers for electrons failed the same check (1.6 eV off, no better than no change), and oxynitrides, the interface's own dipole and the other properties are unchecked.", "properties": {"barrier for holes": {"bar": "missed, with an error in a change of 0.63 eV, where 0.5 was allowed and predicting no change gives 1.03", "least_change_taken_as_resolved": "0.65 eV"}}, "failed": {"barrier for electrons": "an error in a change of 1.63 eV, against a bar of 0.50 and 1.60 for predicting no change"}}, "known_limit": "Against 12 measured cases on GaN and SiC, ten of this method's conduction edges were within about 0.8 eV, as often high as low. MgO's was about 3 eV too low, and that of an oxide of Al and Ti 1.5 eV too high. So a change in the barrier for electrons between insulators was no better than predicting none. Where our DFT code holds a lanthanide's 4f shell in the core, it uses pslibrary's PAW files with an added f projector. That projector was set by agreement with VASP, so a repeat in VASP isn't wholly independent.", "caveats": ["The learned potential treated Tb as Y. DFT has Tb with its 4f shell in the core, so the edges leave out any 4f levels.", "By our own rule, a cell is partly crystallised if its cations' strongest Bragg peak is over half a perfect crystal's. Glassy ones have 0.15 to 0.4 of it, and some lie between.", "The hybrid's gaps of these glasses can miss those of real films by about 2 eV either way. Silica's is 9.9 eV against a measured 8.9 (Afanas'ev and Stesmans, 2000), and MgO's barriers on GaN are 2.3 eV for holes and 0.1 for electrons, against a measured 1.2 and 2.8 (Supardan and colleagues, 2019)."], "quench_ps": 14.4, "partly_crystallised": false, "density_g_cm3": 3.82, "optical_permittivity_zz": 4.57, "gap_ev": {"r2scan": 3.406, "hse06": 4.605, "dielectric_dependent_pbe0": 5.074, "dielectric_dependent_pbe0_with_vibrations": 4.871}, "cations": {"Tb": {"anions_around": 7.0, "median_bond_angstrom": 2.34}, "Ti": {"anions_around": 5.281, "median_bond_angstrom": 1.92}}, "largest_force_left_ev_angstrom": 0.039, "structure_from_learned_potential": {"lattice_angstrom": [[11.277, 0.0, 0.0], [0.0, 11.277, 0.0], [0.0, 0.0, 11.277]], "sites_fractional": [["Ti", 0.2148, 0.1128, 0.6012], ["O", 0.2305, 0.0037, 0.9383], ["O", 0.2752, 0.6279, 0.243], ["Ti", 0.4625, 0.4466, 0.5136], ["O", 0.7436, 0.2071, 0.8152], ["O", 0.8411, 0.4931, 0.9851], ["O", 0.4503, 0.3674, 0.6525], ["Ti", 0.4252, 0.6885, 0.2049], ["O", 0.3923, 0.8161, 0.321], ["O", 0.1197, 0.5257, 0.5252], ["O", 0.1531, 0.8287, 0.2357], ["O", 0.0218, 0.886, 0.5323], ["O", 0.5408, 0.6411, 0.3047], ["O", 0.0296, 0.3549, 0.9475], ["Ti", 0.0183, 0.5077, 0.9794], ["Tb", 0.1444, 0.1903, 0.9179], ["Ti", 0.6931, 0.5853, 0.3769], ["O", 0.406, 0.0716, 0.3304], ["Ti", 0.1401, 0.6803, 0.1537], ["Ti", 0.4519, 0.7175, 0.6813], ["O", 0.7041, 0.9584, 0.7438], ["Ti", 0.7335, 0.2036, 0.6568], ["Ti", 0.8643, 0.0093, 0.0939], ["O", 0.4325, 0.0306, 0.7549], ["O", 0.6476, 0.1268, 0.3806], ["O", 0.1624, 0.1793, 0.1098], ["O", 0.2121, 0.2786, 0.3168], ["Ti", 0.1802, 0.3671, 0.4533], ["O", 0.7744, 0.5986, 0.2152], ["O", 0.1765, 0.5448, 0.0324], ["O", 0.792, 0.9366, 0.2128], ["O", 0.9588, 0.9121, 0.8015], ["Ti", 0.4942, 0.2921, 0.009], ["Ti", 0.9285, 0.5334, 0.2559], ["O", 0.6419, 0.3258, 0.0366], ["Ti", 0.1731, 0.926, 0.076], ["O", 0.551, 0.0407, 0.091], ["O", 0.8957, 0.0798, 0.3737], ["O", 0.7736, 0.009, 0.9572], ["Ti", 0.1633, 0.8492, 0.6011], ["Tb", 0.8302, 0.29, 0.9814], ["O", 0.1814, 0.9854, 0.7085], ["Tb", 0.5815, 0.0212, 0.8928], ["Ti", 0.5331, 0.7877, 0.419], ["Ti", 0.4252, 0.2121, 0.7141], ["Ti", 0.7418, 0.0002, 0.3602], ["O", 0.2461, 0.967, 0.4996], ["Ti", 0.9121, 0.4179, 0.5284], ["O", 0.2172, 0.5047, 0.7864], ["O", 0.1534, 0.0567, 0.3043], ["Ti", 0.2854, 0.1678, 0.2157], ["Ti", 0.3082, 0.5334, 0.9223], ["Ti", 0.482, 0.9596, 0.2], ["O", 0.9502, 0.3937, 0.196], ["Ti", 0.3207, 0.9388, 0.8104], ["O", 0.5229, 0.846, 0.5681], ["O", 0.5953, 0.7442, 0.7512], ["O", 0.9796, 0.6254, 0.1124], ["O", 0.0089, 0.5978, 0.8466], ["O", 0.6162, 0.4766, 0.4593], ["O", 0.3832, 0.4, 0.947], ["O", 0.0111, 0.3361, 0.4294], ["O", 0.1829, 0.7754, 0.0229], ["O", 0.8225, 0.7436, 0.6868], ["O", 0.493, 0.8097, 0.1161], ["O", 0.8535, 0.5274, 0.4145], ["O", 0.0681, 0.1197, 0.5359], ["O", 0.7897, 0.3259, 0.569], ["O", 0.4049, 0.6191, 0.051], ["Ti", 0.7913, 0.6347, 0.0422], ["O", 0.4687, 0.308, 0.415], ["O", 0.3121, 0.8063, 0.7042], ["O", 0.2695, 0.1968, 0.7614], ["O", 0.9657, 0.4568, 0.6729], ["O", 0.8565, 0.7451, 0.9448], ["O", 0.415, 0.6334, 0.8329], ["O", 0.5831, 0.1713, 0.6131], ["O", 0.4996, 0.2024, 0.8721], ["O", 0.4474, 0.868, 0.9045], ["O", 0.8624, 0.0973, 0.6503], ["O", 0.7723, 0.9337, 0.5055], ["O", 0.9622, 0.1419, 0.885], ["O", 0.3123, 0.4804, 0.4311], ["O", 0.0709, 0.6037, 0.31], ["Ti", 0.864, 0.0396, 0.8143], ["Ti", 0.0947, 0.5563, 0.6974], ["O", 0.6409, 0.6592, 0.9956], ["O", 0.0177, 0.9619, 0.0775], ["O", 0.5946, 0.9064, 0.3278], ["O", 0.3752, 0.1415, 0.5643], ["Ti", 0.6934, 0.8352, 0.6446], ["O", 0.2067, 0.2886, 0.5766], ["Ti", 0.9405, 0.0229, 0.5204], ["Ti", 0.2065, 0.6119, 0.4072], ["Ti", 0.2452, 0.9354, 0.3367], ["Tb", 0.0167, 0.2088, 0.2687], ["O", 0.4506, 0.6171, 0.5599], ["O", 0.4029, 0.2375, 0.1344], ["O", 0.3122, 0.9827, 0.1639], ["O", 0.6819, 0.7163, 0.4655], ["Ti", 0.4987, 0.7184, 0.9543], ["O", 0.223, 0.7483, 0.4777], ["O", 0.8771, 0.1656, 0.1295], ["Ti", 0.4993, 0.1609, 0.4468], ["Ti", 0.9335, 0.7522, 0.7991], ["O", 0.0803, 0.7211, 0.6867]]}, "structure_after_r2scan": {"lattice_angstrom": [[11.393, 0.056, 0.132], [0.056, 11.417, 0.052], [0.132, 0.052, 10.987]], "sites_fractional": [["Ti", 0.211, 0.1147, 0.6017], ["O", 0.2448, 0.9979, 0.9442], ["O", 0.2801, 0.6357, 0.2447], ["Ti", 0.4599, 0.4481, 0.5081], ["O", 0.7269, 0.1932, 0.8116], ["O", 0.8426, 0.4874, 0.9886], ["O", 0.4395, 0.3719, 0.6502], ["Ti", 0.4296, 0.6946, 0.2046], ["O", 0.3961, 0.8199, 0.3236], ["O", 0.1317, 0.5325, 0.5348], ["O", 0.1446, 0.8249, 0.2327], ["O", 0.0245, 0.8874, 0.5311], ["O", 0.5483, 0.6489, 0.3033], ["O", 0.031, 0.3463, 0.9444], ["Ti", 0.0187, 0.4927, 0.9919], ["Tb", 0.1299, 0.1673, 0.9195], ["Ti", 0.6951, 0.5893, 0.3815], ["O", 0.4157, 0.0799, 0.3245], ["Ti", 0.1412, 0.6726, 0.1496], ["Ti", 0.4512, 0.7207, 0.6763], ["O", 0.7043, 0.9462, 0.7428], ["Ti", 0.7238, 0.1972, 0.6496], ["Ti", 0.8711, 0.016, 0.0875], ["O", 0.4295, 0.0364, 0.7487], ["O", 0.6522, 0.1271, 0.39], ["O", 0.1624, 0.1806, 0.1144], ["O", 0.2121, 0.27, 0.3269], ["Ti", 0.1782, 0.3714, 0.4565], ["O", 0.7794, 0.5942, 0.2197], ["O", 0.1771, 0.5393, 0.0402], ["O", 0.8031, 0.9396, 0.2095], ["O", 0.9574, 0.9083, 0.7999], ["Ti", 0.4923, 0.2936, 0.0099], ["Ti", 0.9366, 0.5335, 0.2628], ["O", 0.6405, 0.3174, 0.0358], ["Ti", 0.1739, 0.9179, 0.079], ["O", 0.5445, 0.0439, 0.0871], ["O", 0.8956, 0.084, 0.37], ["O", 0.771, 0.0078, 0.9586], ["Ti", 0.162, 0.8528, 0.6063], ["Tb", 0.8246, 0.2867, 0.9697], ["O", 0.1793, 0.9874, 0.7152], ["Tb", 0.5808, 0.029, 0.8859], ["Ti", 0.5359, 0.7926, 0.4187], ["Ti", 0.4154, 0.217, 0.7137], ["Ti", 0.7447, 0.0009, 0.3589], ["O", 0.2467, 0.97, 0.5039], ["Ti", 0.9057, 0.4187, 0.5367], ["O", 0.2201, 0.5078, 0.7907], ["O", 0.1479, 0.0484, 0.3082], ["Ti", 0.2851, 0.1638, 0.2198], ["Ti", 0.3126, 0.5377, 0.9251], ["Ti", 0.48, 0.9614, 0.2014], ["O", 0.9681, 0.4026, 0.186], ["Ti", 0.326, 0.9387, 0.8077], ["O", 0.523, 0.8484, 0.5715], ["O", 0.6002, 0.7282, 0.7457], ["O", 0.9808, 0.6272, 0.1183], ["O", 0.0093, 0.5936, 0.8582], ["O", 0.6169, 0.4823, 0.4648], ["O", 0.3957, 0.4112, 0.9483], ["O", 0.0098, 0.35, 0.4283], ["O", 0.1803, 0.7712, 0.0169], ["O", 0.8299, 0.7349, 0.6881], ["O", 0.4947, 0.8131, 0.11], ["O", 0.8531, 0.5322, 0.4233], ["O", 0.0648, 0.1212, 0.5369], ["O", 0.7839, 0.3268, 0.5779], ["O", 0.4043, 0.6279, 0.0489], ["Ti", 0.7904, 0.6283, 0.0448], ["O", 0.4772, 0.314, 0.4085], ["O", 0.3109, 0.808, 0.7004], ["O", 0.262, 0.1949, 0.7654], ["O", 0.9659, 0.4585, 0.677], ["O", 0.8547, 0.7437, 0.9507], ["O", 0.4155, 0.636, 0.8291], ["O", 0.5719, 0.1741, 0.6146], ["O", 0.4903, 0.2068, 0.8701], ["O", 0.4587, 0.8653, 0.8883], ["O", 0.8538, 0.0931, 0.6427], ["O", 0.779, 0.9277, 0.4995], ["O", 0.9474, 0.1402, 0.8738], ["O", 0.3136, 0.4775, 0.4265], ["O", 0.0798, 0.5963, 0.314], ["Ti", 0.8569, 0.0298, 0.8078], ["Ti", 0.0957, 0.5566, 0.7064], ["O", 0.6414, 0.6496, 0.9978], ["O", 0.0281, 0.9778, 0.0599], ["O", 0.5983, 0.9101, 0.324], ["O", 0.3672, 0.1525, 0.5578], ["Ti", 0.6985, 0.8202, 0.6449], ["O", 0.1936, 0.2914, 0.5829], ["Ti", 0.9422, 0.0224, 0.5157], ["Ti", 0.2122, 0.6156, 0.4106], ["Ti", 0.2336, 0.9232, 0.3402], ["Tb", 0.0197, 0.2121, 0.269], ["O", 0.4417, 0.6246, 0.5515], ["O", 0.3966, 0.2398, 0.1349], ["O", 0.3085, 0.9768, 0.1725], ["O", 0.682, 0.7193, 0.473], ["Ti", 0.506, 0.7182, 0.9463], ["O", 0.2159, 0.7606, 0.4673], ["O", 0.8804, 0.1706, 0.1244], ["Ti", 0.4998, 0.1662, 0.4436], ["Ti", 0.9365, 0.7483, 0.8038], ["O", 0.0837, 0.7209, 0.6937]]}, "run_times": ["r²SCAN and HSE06 on the channel's crystal in our DFT code (8 atoms): 8 s on 16 vCPUs (Intel Xeon).", "melt and quench of the insulator on the channel with PET-MAD, 10 runs (283 atoms): 989 to 1,533 s each on 16 vCPUs (AMD EPYC, Intel Xeon).", "r²SCAN relaxation of the stack in our DFT code, 10 runs (379 atoms): 213 to 399 s each on 16 vCPUs (AMD EPYC, Intel Xeon).", "melt, quench and vibrations of the glass with PET-MAD, on its energy's gradient, 6 runs (106 atoms): 2,608 to 4,984 s each on 4 vCPUs (AMD EPYC, Intel Xeon).", "r²SCAN relaxation of the glass in our DFT code, 6 runs (106 atoms): 219 to 380 s each on 16 vCPUs (AMD EPYC).", "levels of the glass in our DFT code, once with HSE06 and twice with dielectric-dependent PBE0, 6 runs (106 atoms): 284 to 649 s each on 16 vCPUs (AMD EPYC, Intel Xeon)."]}